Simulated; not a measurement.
{"formula": "Bi4Te5S", "space_group": "Cm", "property": "surface energy and band edges", "of": {"face": "(1 0 0)", "terminations": ["Te, with S at 0.41 Å beneath it as cut", "2 Te, with Bi at 1.69 Å beneath it as cut"]}, "method": {"name": "r²SCAN+rVV10 on a slab", "program": "dft"}, "notes": ["The cut breaks no bond between nearest neighbours.", "The slab's two sides differ, so its energy and stress are their means, and any pair of numbers is in the order of the terminations.", "The slab is bare and stoichiometric. A learned potential (PET-OMat) chose its cut.", "The values leave out spin–orbit coupling.", "The remaining notes are on the crystal's structure and ground state.", "Without spin–orbit coupling, the gap in r²SCAN+rVV10 of a compound of Pb, Bi or Po can be far wider than the real one, as it is in PbTe and Bi₂Te₃.", "With spin–orbit coupling a gap in r²SCAN+rVV10 is usually too narrow, so it needn't be nearer the real one than the gap without."], "caution": "Some of these results are doubtful; see the notes after them.", "values": {"mean_surface_energy_J_per_m2": null, "ionisation_energy_eV": null, "electron_affinity_eV": null}, "structure": {"cell": {"a": 20.866, "b": 4.335, "c": 7.49, "beta": 97.09}, "sites": [["Bi", "2a", 0, 0, 0], ["Bi", "2a", 0.2017, 0, 0.4103], ["Bi", "2a", 0.4974, 0, 0.5204], ["Bi", "2a", 0.6968, 0, 0.9108], ["Te", "2a", 0.0997, 0, 0.7068], ["Te", "2a", 0.2827, 0, 0.0997], ["Te", "2a", 0.5962, 0, 0.21], ["Te", "2a", 0.7838, 0, 0.6107], ["Te", "2a", 0.9161, 0, 0.3146], ["S", "2a", 0.4359, 0, 0.8204]], "relaxed_in": "r²SCAN+rVV10", "starting_structure": "a calculated one, made by putting other elements into a structure from the Materials Project or the Crystallography Open Database and relaxing it with the learned potential PET-OMat", "slab": {"atoms": 30, "thickness_A": 31.1, "surface_cell": {"a": 4.33, "b": 7.49, "gamma": 90.0}}}, "ground_state": {"method": "r²SCAN+rVV10", "program": "dft", "energy_above_hull_meV_per_atom": 28, "magnetic_order": "none"}, "notes_on_the_results": {"notes": ["As cut, the slab has an electric field inside, from a polar cut or from charge that passes between its sides, and it wasn't relaxed. Another termination of this face needn't have one. Such a field tilts a slab's levels, and makes its energy depend on its thickness. So its figures are unreliable, and none is given as a value."], "on_the_method": {"known_error": "None applies, since it gives no value."}}, "run_times": {"this_property": ["The learned potential PET-OMat, first guess at the structure, which DFT may not use (10 atoms): 8 s on 4 vCPUs (Intel Xeon).", "The learned potential PET-OMat, screening and relaxations of candidate slabs (at most 128 atoms, 16 faces): 1.9 min on 16 vCPUs (Intel Xeon).", "r²SCAN+rVV10 single point (30 atoms, 28 k-points, cell with vacuum): 44 s on 16 vCPUs (AMD EPYC).", "r²SCAN+rVV10 single point (10 atoms, 112 k-points): 51 s on 4 vCPUs (AMD EPYC).", "r²SCAN+rVV10 single point with band energies, 2 runs (10 atoms, bands at 1 k-point): 14 s (48 k-points) and 16 s (64 k-points) on 4 vCPUs (AMD EPYC).", "HSE06 single point with band energies (10 atoms, 48 k-points, bands at 4 k-points): 55 s on 16 vCPUs (AMD EPYC).", "Together these used 62 vCPU-minutes."]}}